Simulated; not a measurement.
{"formula": "Fe2CoRh", "space_group": "P4/mmm", "property": "magnetic moments under pressure", "method": {"name": "r²SCAN, from cells of slightly less and more volume with the shape and atoms relaxed, at 0 K", "program": "dft", "known_error": "In our tests of r²SCAN on three strongly magnetic metals, the net moment's fall with pressure was within 12% of the measured one in two of them, but three times too small in YFe₂, and in 29 crystals whose d ln m/d ln V was 1 or more, another meta-GGA found no magnetic order in half, and typically differed by a factor of two in the rest."}, "notes": ["The remaining notes are on the crystal's structure and ground state.", "r²SCAN puts the magnetic metals Cr, Fe and Co too low in energy beside many of their compounds, so one that has been made can seem unstable, most of all where that element is among its competing phases.", "r²SCAN can give a metal moments that are too large, or that the real one lacks, and can choose the wrong order."], "caution": "The crystal's structure or ground state is in some doubt; see the notes after the results.", "structure": {"cell": {"a": 2.911, "c": 5.866}, "sites": [["Fe", "2g", 0, 0, 0.235], ["Co", "1c", 0.5, 0.5, 0], ["Rh", "1d", 0.5, 0.5, 0.5]], "relaxed_in": "r²SCAN", "starting_structure": "a calculated one from the Alexandria database"}, "values": {"log_moment_slope_with_log_volume": 0.39, "hydrostatic_bulk_modulus_GPa": 203}, "ground_state": {"method": "r²SCAN", "program": "dft", "energy_above_hull_meV_per_atom": 11, "magnetic_order": "ferromagnetic"}, "notes_on_the_results": {"notes": ["With 2% less and more volume (steps of 0.02 in ln V), and the shape and atoms relaxed, in the same magnetic order, the pressure changes by +4.25 and −3.85 GPa, which is a bulk modulus of 203 GPa. Each 1% of volume changes a by 0.35% and c by 0.30%.", "The integral of the spin density's size, which is 2.50 μB per atom, changes by −0.77% when squeezed and by +0.79% when stretched, so d ln m/d ln V is 0.39. The net moment changes by −0.053 and +0.057 μB per formula unit.", "The remaining notes are on the crystal's structure and ground state.", "The ground state leaves out spin–orbit coupling, which is strong on Rh, and can change or remove the moments, and with them the order and any gap."]}, "run_times": {"this_property": ["r²SCAN relaxation in a fixed cell, 5 runs (4 atoms, 4,096 k-points, spin-polarised): from 8 s (2 steps) to 25 s (3 steps) on 16 vCPUs, summing to 76 s."]}}